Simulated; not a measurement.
{"formula": "ScZrCu2", "space_group": "P4/mmm", "property": "magnetic ground state among collinear orders", "method": {"name": "r²SCAN", "program": "dft", "known_error": "On metals with no moment on V to Ni or in an f shell in our tests, it told rightly whether a magnet has a net moment or is an antiferromagnet in 4 of 7, gave moments to 7 of 18 that have no magnetic order, and made weak magnets' moments several times too large. Its competing phases and elements may have used any of our builds. Put on one zero, their energies agreed within 0.13 meV per atom in nine of ten, but about one magnetic run in fifty ended in another state."}, "notes": ["The moments are spins alone, and a site's is that within a sphere whose radius is about 0.4 of its atom's shortest bond.", "r²SCAN can give a metal moments that are too large, or that the real one lacks, and can choose the wrong order."], "caution": "Some of these results are doubtful; see the notes after them.", "structure": {"cell": {"a": 3.237, "c": 6.54}, "sites": [["Sc", "1a", 0, 0, 0], ["Zr", "1b", 0, 0, 0.5], ["Cu", "2h", 0.5, 0.5, 0.2461]], "relaxed_in": "r²SCAN", "starting_structure": "a calculated one from the Alexandria database"}, "values": {"magnetic_order": "antiferromagnetic", "kind_of_order_is_decided_in_this_method": true, "net_moment_μB_per_formula_unit": 0.0, "site_moments_μB": {"Zr": [0.39, -0.39], "Cu": [0.05, -0.05]}, "list_of_orders": [{"order": "the ground state's order (spins opposed in none of the Zr–Zr pairs at 3.23 Å and all at 6.58 Å)", "energy_meV_per_magnetic_atom": -5.3}, {"order": "parallel spins", "energy_meV_per_magnetic_atom": 0}, {"order": "spins opposed in 1/4 of the Zr–Zr pairs at 3.23 Å and all at 6.58 Å (0.3 μB on Zr)", "energy_meV_per_magnetic_atom": 13.6}, {"order": "spins opposed in half of the Zr–Zr pairs at 3.23 Å and none at 6.58 Å (0.2 μB on Zr)", "energy_meV_per_magnetic_atom": 21}]}, "ground_state": {"method": "r²SCAN", "program": "dft", "energy_above_hull_meV_per_atom": 36}, "notes_on_the_results": {"notes": ["By their coarse meshes of k-points, the list's energies can be several meV off.", "The crystal's relaxation began in space group Pmmm with 4 atoms in the primitive cell, and ended within 0.03 Å of the higher symmetry of space group P4/mmm.", "Spins are parallel out to 6.47 Å, and opposed in all of the Zr–Zr pairs at 6.54 Å and in none at 7.24 Å. The spins form alternating (001) layers, 6.5 Å apart.", "This is the lowest state found from eight collinear starts. The list's distances and energies, per Zr, are from rougher runs with fewer k-points, on the structure relaxed from parallel spins. With the two compared states relaxed and with the full k-points, this state lies 8.3 meV per Zr below parallel spins. The list leaves out further states, from +22 up."]}}